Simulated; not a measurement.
{"formula": "Ba2AgScO4", "space_group": "P4/mmm", "property": "effective masses", "method": {"name": "r²SCAN without spin–orbit coupling or phonons, as the bare bands' conductivity masses, averaged over each edge's carriers at 300 K", "program": "The DFT code and BoltzTraP2 26.3.1", "known_error": "In our tests against HSE06 with spin–orbit coupling, r²SCAN's mean masses were 8% off for the electrons of 12 semiconductors and 13% off for the holes of nine, which were mostly too light."}, "notes": ["A carrier's mass is the harmonic mean over directions.", "The distance to the next band is the least at one k-point, among the states within 0.1 eV of the edge.", "The remaining notes are on the crystal's structure and ground state.", "r²SCAN puts Cu's and Ag's filled d levels too high, so such a compound's gap is typically 0.8 to 1.5 eV too narrow, and can close."], "values": {"electron_mass_mₑ": 1.5, "electron_masses_by_direction_mₑ": {"in the ab plane": 1.2, "along c": 4.2}, "electron_density_of_states_mass_mₑ": 2.8, "effective_density_of_conduction_states_at_300_K_per_cm3": 1.2e+20, "conduction_bottom_at": "X", "distance_to_the_next_conduction_band_eV": 1.35, "hole_mass_mₑ": 1.3, "hole_density_of_states_mass_mₑ": 2.0, "effective_density_of_valence_states_at_300_K_per_cm3": 7.2e+19, "valence_top_at": "Z", "distance_to_the_next_valence_band_eV": 0.0}, "structure": {"cell": {"a": 4.122, "c": 8.411}, "sites": [["Ag", "1a", 0, 0, 0], ["Ba", "2h", 0.5, 0.5, 0.2794], ["Sc", "1b", 0, 0, 0.5], ["O", "2e", 0, 0.5, 0.5], ["O", "2g", 0, 0, 0.2394]], "relaxed_in": "r²SCAN", "starting_structure": "a calculated one, made by putting other elements into a structure from the Materials Project or the Crystallography Open Database and relaxing it with the learned potential PET-OMat"}, "ground_state": {"method": "r²SCAN", "program": "dft", "energy_above_hull_meV_per_atom": 0, "magnetic_order": "none"}, "notes_on_the_results": {"notes": ["Two bands meet at the valence top."]}, "run_times": {"this_property": ["r²SCAN single point with band energies (8 atoms, 64 k-points, bands at 50 k-points): 14 s on 4 vCPUs (AMD EPYC).", "r²SCAN single point with band energies, 4 runs (8 atoms, 64 k-points): from 5 s (bands at 245 k-points) to 11 s (bands at 258 k-points) on 16 vCPUs (AMD EPYC), summing to 34 s.", "BoltzTraP2, band interpolation and Boltzmann transport (8 atoms, 4 bands, 521 irreducible k-points): 7 s on 4 vCPUs (Intel Xeon).", "Together these used 10 vCPU-minutes."]}}